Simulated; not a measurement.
{"formula": "BP", "crystal": "BP", "space_group": "F-43m", "property": "how much a point defect lowers the lattice thermal conductivity", "of": {"defect": "Si on B's site", "site": "4a (0, 0, 0)", "charge": 1, "unpaired_electrons": 0, "guest's_distance_from_that_site_in_r²SCAN_Å": 0.0, "masses_amu": {"Si": 28.1, "B": 10.8}, "1e20_per_cm3_as_percent_of_the_atoms": 0.12}, "series": ["Defects on B's site in BP, at a charge of +1, as scatterers of heat", "Si on B's site in BP, at each charge, as a scatterer of heat", "Si on B's site in different crystals, at a charge of +1, as a scatterer of heat"], "method": {"programs": "VASP 6.6.1 for the forces, phono3py 4.13 for three-phonon scattering and the Boltzmann equation, FourPhonon 1.3 for four-phonon scattering, and our own scripts for the sum over the three lowest branches, isotope scattering (by Tamura's formula), relaxations, force constants and T-matrix", "steps": ["The defect's spin and starting structure were taken from a separate search of ours in VASP, among several structures. By that search's energies in r²SCAN, set against HSE06's band edges, this is its stable charge for Fermi levels from 0 to 1.91 eV above the valence-band top, in a gap of 1.96 eV.", "It was relaxed in r²SCAN in supercells of 64 and 216 sites, and from r²SCAN's structure in HSE06 and in PBEsol in 64, each at that method's own lattice constants, in a uniform background charge. Since one k-point can distort a defect in the small supercell, r²SCAN relaxed it there with 4 symmetric ones, and the force that one alone then leaves was taken out of the other two methods' relaxations. Its distances and stretching constants are given for the large supercell in r²SCAN, and for the small one in the other two.", "In each of those, force constants were calculated for the guest and its first neighbours, and for any far-moved or spin-bearing atoms and their neighbours, by moves of ±0.02 Å, with symmetry used for equivalent atoms. In r²SCAN's small supercell that was done for the nearest 17 atoms, out to about the second neighbours, and every method takes the outer ones' part from there. HSE06 and PBEsol take the change from the small supercell to the large one from r²SCAN. Further out, to about 9 Å, the change in the force constants comes from the defect's strain and the pure crystal's third-order constants.", "Each phonon's rate of scattering is the T-matrix's, which holds to all orders for one defect in an endless crystal (after Mingo and others, 2010). It's averaged over the defect's orientations, multiplied by the concentration, and added to the phonon's other rates. A rate that is given for a frequency is a weighted mean over the phonons within about 12% of it, each scaled to it as the fourth power (or within about 20% and as the square, for the pure crystal's). So near a sharp resonance it can be far from the rate at that very frequency. Mass and bonds interfere, so their separate parts don't add up to the whole. A resonance here is a frequency at which one scattering channel's phase shift rises through an odd multiple of π/2, where that channel scatters as strongly as it can. It may be sharp or very broad, and is counted only if the shift goes on by at least 0.1π before it falls back. The shifts are found with the crystal's spectrum smoothed over about 0.2% of its highest frequency, so a resonance that needs a sharper feature of that spectrum, such as a flat band's edge, isn't counted. In 200 tests on coarser grids of frequencies and wavevectors, 96% gave the same result within 3%. In the others the lowest resonance moved by up to 60%, or was found on only one grid.", "The pure crystal was relaxed in each method, at 0 K and with no thermal expansion. HSE06's was relaxed in r²SCAN with the hybrid's change in the forces and stress added, as found in a supercell of 64 atoms.", "Its harmonic force constants come from moving each atom by ±0.02 Å, in r²SCAN in a supercell of 216 atoms. HSE06's and PBEsol's are those, plus the method's own difference from r²SCAN in 64 atoms. Each supercell has one k-point, away from Γ, and a cutoff of 420 eV. The dipoles' long-range part has VASP's Born charges in PBEsol, and the electronic permittivity in r²SCAN from our DFT code.", "Its third- and fourth-order constants were fitted to the forces in small, randomly shaken supercells, in r²SCAN and in PBEsol. HSE06 has no fit of its own. It takes r²SCAN's, with the third order multiplied by 1.04, the ratio of the two methods' cubic forces in one shaken supercell.", "The conductivity is the lattice's alone, with three-phonon, four-phonon and natural isotope scattering, and is a mean over directions unless one is named. Relaxation times were summed over a mesh of 29,791 wavevectors, except in the three lowest branches, which our own script summed over 6,000 distinct ones that crowd towards Γ. There the three- and four-phonon rates are interpolated, with the three-phonon ones near Γ calculated on meshes two and four times as fine. For longer waves than were calculated, both are taken to fall as the square of the frequency. What the full solution of the Boltzmann equation adds to the relaxation times' result was taken from a mesh of 9,261 wavevectors, and the tunnelling between branches was added."], "known_error": "This method missed our pass mark against measurements at 300 K. For 11 impurities that give few free carriers, r²SCAN's added thermal resistivity is typically off by a factor of 1.6, either way, where the mark was 1.5. The worst three are off by 2.5 to 3, and the conductivity itself typically by 22%. Of 21 pairs of their samples that differ clearly, 15 are in the right order. A twelfth impurity gave no result. It's much worse for dopants that give free carriers. For five in Si, 3C-SiC and GaN, the measured added resistivity is typically four times r²SCAN's, and can be far more, probably because the carriers' own scattering is left out. So these values aren't those of a crystal with that many free carriers. The change in the force constants is cut off beyond the nearest atoms, in every method alike. Against r²SCAN's own forces for a frozen sound wave, on ten dopants, that put the bonds' part of the scattering off by about 10% in the middle of the acoustic band, and by a typical factor of 1.5 (2.7 at worst) at the lowest frequencies tested, either way. Against published calculations of 12 defects, r²SCAN's added resistivity is within 40% for nine. For three shallow dopants it's about two to four times smaller than theirs, which we haven't explained."}, "results": {"r²SCAN": {"mean_conductivity_at_300_K_without_free_carriers_W_per_m_K": {"pure": 452, "1e17 per cm³": 451, "1e18 per cm³": 445, "1e19 per cm³": 405, "1e20 per cm³": 274, "1e21 per cm³": 126}, "defects_per_cm3_that_lower_it_by": {"a tenth": 9.6e+18, "half": 2e+20}, "with_1e20_defects_per_cm3": {"fall_at_300_K_percent": 39, "added_thermal_resistivity_at_300_K_m_K_per_kW": 1.4, "conductivity_at_300_K_with_part_of_the_scattering_W_per_m_K": {"the change of mass alone": 338, "the change of the bonds alone": 340}, "other_conductivities_W_per_m_K": {"at 200 K": {"pure": 903, "with_defects": 473}, "at 400 K": {"pure": 297, "with_defects": 199}, "at 600 K": {"pure": 177, "with_defects": 132}, "with boundaries that limit free paths to 20 nm, at 300 K": {"pure": 34.1, "with_defects": 29.0}, "with boundaries that limit free paths to 100 nm, at 300 K": {"pure": 105, "with_defects": 72.0}, "with boundaries that limit free paths to 1000 nm, at 300 K": {"pure": 272, "with_defects": 157}}, "below_which_half_of_the_heat_is_carried_by_relaxation_times_at_300_K": {"frequency_THz": {"pure": 5.7}, "free_path_nm": {"pure": 540}}, "mean_scattering_rates_of_phonons_at_300_K_per_ns": {"1.5 THz": {"by_the_defects": 0.02, "by_their_mass_alone": 0.011, "by_their_bonds_alone": 0.0089, "in_the_pure_crystal": 2.3}, "2 THz": {"by_the_defects": 0.064, "by_their_mass_alone": 0.036, "by_their_bonds_alone": 0.029, "in_the_pure_crystal": 4.8}, "3 THz": {"by_the_defects": 0.37, "by_their_mass_alone": 0.21, "by_their_bonds_alone": 0.16, "in_the_pure_crystal": 7.2}, "4 THz": {"by_the_defects": 1.5, "by_their_mass_alone": 0.79, "by_their_bonds_alone": 0.61, "in_the_pure_crystal": 6.8}, "6 THz": {"by_the_defects": 33, "by_their_mass_alone": 8.6, "by_their_bonds_alone": 6.1, "in_the_pure_crystal": 15}, "8 THz": {"by_the_defects": 100, "by_their_mass_alone": 28, "by_their_bonds_alone": 44, "in_the_pure_crystal": 36}}}, "lowest_resonance": "none up to 12 THz, below which over 90% of the pure crystal's heat is carried", "the_guest's_neighbours": [{"to": "4 P", "distance_Å": 2.16, "stretching_constant_eV_per_Å2": 14.2}], "B's_neighbours_in_the_pure_crystal": [{"to": "4 P", "distance_Å": 1.96, "stretching_constant_eV_per_Å2": 9.3}], "principal_stiffnesses_against_moving_that_atom_alone_eV_per_Å2": {"Si": [23.6, 23.6, 23.6], "B in the pure crystal": [19.9, 19.9, 19.9]}}, "HSE06": {"mean_conductivity_at_300_K_without_free_carriers_W_per_m_K": {"pure": 513, "1e17 per cm³": 512, "1e18 per cm³": 504, "1e19 per cm³": 447, "1e20 per cm³": 290, "1e21 per cm³": 132}, "defects_per_cm3_that_lower_it_by": {"a tenth": 7.2e+18, "half": 1.5e+20}, "with_1e20_defects_per_cm3": {"fall_at_300_K_percent": 43, "added_thermal_resistivity_at_300_K_m_K_per_kW": 1.5, "conductivity_at_300_K_with_part_of_the_scattering_W_per_m_K": {"the change of mass alone": 370, "the change of the bonds alone": 366}, "other_conductivities_W_per_m_K": {"at 200 K": {"pure": 1010, "with_defects": 501}, "at 400 K": {"pure": 339, "with_defects": 211}, "at 600 K": {"pure": 202, "with_defects": 142}, "with boundaries that limit free paths to 20 nm, at 300 K": {"pure": 35.3, "with_defects": 29.8}, "with boundaries that limit free paths to 100 nm, at 300 K": {"pure": 112, "with_defects": 74.9}, "with boundaries that limit free paths to 1000 nm, at 300 K": {"pure": 305, "with_defects": 164}}, "below_which_half_of_the_heat_is_carried_by_relaxation_times_at_300_K": {"frequency_THz": {"pure": 5.9}, "free_path_nm": {"pure": 550}}, "mean_scattering_rates_of_phonons_at_300_K_per_ns": {"1.5 THz": {"by_the_defects": 0.021, "by_their_mass_alone": 0.011, "by_their_bonds_alone": 0.01, "in_the_pure_crystal": 2.2}, "2 THz": {"by_the_defects": 0.068, "by_their_mass_alone": 0.035, "by_their_bonds_alone": 0.033, "in_the_pure_crystal": 4.2}, "3 THz": {"by_the_defects": 0.39, "by_their_mass_alone": 0.2, "by_their_bonds_alone": 0.18, "in_the_pure_crystal": 6.2}, "4 THz": {"by_the_defects": 1.6, "by_their_mass_alone": 0.77, "by_their_bonds_alone": 0.68, "in_the_pure_crystal": 6.6}, "6 THz": {"by_the_defects": 39, "by_their_mass_alone": 8.5, "by_their_bonds_alone": 6.9, "in_the_pure_crystal": 12}, "8 THz": {"by_the_defects": 100, "by_their_mass_alone": 27, "by_their_bonds_alone": 50, "in_the_pure_crystal": 32}}}, "lowest_resonance": "none up to 12 THz, below which over 90% of the pure crystal's heat is carried", "the_guest's_neighbours": [{"to": "4 P", "distance_Å": 2.16, "stretching_constant_eV_per_Å2": 15.2}], "B's_neighbours_in_the_pure_crystal": [{"to": "4 P", "distance_Å": 1.96, "stretching_constant_eV_per_Å2": 10.1}], "principal_stiffnesses_against_moving_that_atom_alone_eV_per_Å2": {"Si": [24.1, 24.1, 24.1], "B in the pure crystal": [21.0, 21.0, 21.0]}}, "PBEsol": {"mean_conductivity_at_300_K_without_free_carriers_W_per_m_K": {"pure": 475, "1e17 per cm³": 474, "1e18 per cm³": 466, "1e19 per cm³": 412, "1e20 per cm³": 268, "1e21 per cm³": 122}, "defects_per_cm3_that_lower_it_by": {"a tenth": 6.8e+18, "half": 1.5e+20}, "with_1e20_defects_per_cm3": {"fall_at_300_K_percent": 44, "added_thermal_resistivity_at_300_K_m_K_per_kW": 1.6, "conductivity_at_300_K_with_part_of_the_scattering_W_per_m_K": {"the change of mass alone": 347, "the change of the bonds alone": 337}, "other_conductivities_W_per_m_K": {"at 200 K": {"pure": 938, "with_defects": 464}, "at 400 K": {"pure": 314, "with_defects": 194}, "at 600 K": {"pure": 187, "with_defects": 130}, "with boundaries that limit free paths to 20 nm, at 300 K": {"pure": 33.5, "with_defects": 28.2}, "with boundaries that limit free paths to 100 nm, at 300 K": {"pure": 104, "with_defects": 69.5}, "with boundaries that limit free paths to 1000 nm, at 300 K": {"pure": 280, "with_defects": 150}}, "below_which_half_of_the_heat_is_carried_by_relaxation_times_at_300_K": {"frequency_THz": {"pure": 5.5}, "free_path_nm": {"pure": 600}}, "mean_scattering_rates_of_phonons_at_300_K_per_ns": {"1.5 THz": {"by_the_defects": 0.024, "by_their_mass_alone": 0.012, "by_their_bonds_alone": 0.012, "in_the_pure_crystal": 2.5}, "2 THz": {"by_the_defects": 0.081, "by_their_mass_alone": 0.04, "by_their_bonds_alone": 0.04, "in_the_pure_crystal": 4.5}, "3 THz": {"by_the_defects": 0.48, "by_their_mass_alone": 0.23, "by_their_bonds_alone": 0.23, "in_the_pure_crystal": 5.9}, "4 THz": {"by_the_defects": 2.1, "by_their_mass_alone": 0.92, "by_their_bonds_alone": 0.89, "in_the_pure_crystal": 6.4}, "6 THz": {"by_the_defects": 79, "by_their_mass_alone": 12, "by_their_bonds_alone": 13, "in_the_pure_crystal": 13}, "8 THz": {"by_the_defects": 99, "by_their_mass_alone": 26, "by_their_bonds_alone": 64, "in_the_pure_crystal": 41}}}, "lowest_resonance": "none up to 12 THz, below which over 90% of the pure crystal's heat is carried", "the_guest's_neighbours": [{"to": "4 P", "distance_Å": 2.16, "stretching_constant_eV_per_Å2": 14.2}], "B's_neighbours_in_the_pure_crystal": [{"to": "4 P", "distance_Å": 1.96, "stretching_constant_eV_per_Å2": 9.5}], "principal_stiffnesses_against_moving_that_atom_alone_eV_per_Å2": {"Si": [22.3, 22.3, 22.3], "B in the pure crystal": [19.6, 19.6, 19.6]}}}, "agreement": "At 300 K, 1e20 of these defects per cm³ lower the mean conductivity by 39% in r²SCAN, 43% in HSE06 and 44% in PBEsol. So the methods agree closely on the added resistivity, whose largest value is 1.14 times the smallest. Beside that of the B that it replaces, the guest's mean stiffness is 18% higher in r²SCAN, 15% higher in HSE06 and 13% higher in PBEsol. In every method the changes of mass and of the bonds scatter about equally. None of them has a resonance in the range that was searched.", "structure": {"host": {"cell_in_Å": {"r²SCAN": {"a": 4.532}, "HSE06": {"a": 4.516}, "PBEsol": {"a": 4.521}}, "sites_in_r²SCAN": [["B", "4a", 0.0, 0.0, 0.0], ["P", "4c", 0.25, 0.25, 0.25]], "starting_structure": "a measured one from the Crystallography Open Database"}, "the_guest's_place_in_r²SCAN_as_fractions_of_the_cell": [0.0, 0.0, 0.0], "nearby_atoms_in_r²SCAN_in_Å_from_the_guest_with_x_along_a_and_y_in_the_plane_of_a_and_b": [["Si", 0.0, 0.0, 0.0], ["P", 1.25, 1.25, 1.25], ["P", -1.25, 1.25, -1.25], ["P", 1.25, -1.25, -1.25], ["P", -1.25, -1.25, 1.25], ["B", 2.3, 2.3, -0.01], ["B", -2.3, -2.3, -0.01], ["B", -2.3, -0.01, -2.3], ["B", 0.01, 2.3, -2.3], ["B", 2.3, -0.01, 2.3], ["B", 0.01, -2.3, 2.3], ["B", 2.3, -2.3, 0.01], ["B", -0.01, -2.3, -2.3], ["B", 2.3, 0.01, -2.3], ["B", -2.3, 2.3, 0.01], ["B", -2.3, 0.01, 2.3], ["B", -0.01, 2.3, 2.3]]}, "notes": {"on all the methods": ["These values are for this defect alone, spread at random, with no clusters or precipitates. The higher concentrations may be far more than the crystal can dissolve.", "A charged defect comes with free carriers or with other defects that balance its charge, and their own scattering is left out, as is any heat that carriers conduct. For a shallow dopant, the free carriers can scatter more than the dopant does.", "Spin–orbit coupling is left out.", "In r²SCAN, the added resistivity at 1e20 per cm³ changes by 0.12% without the finest mesh of wavevectors, by relaxation times, and by 0.28% if the second neighbours' own force constants come from the strain alone.", "The pure crystal's own force constants and scattering rates were calculated once beforehand, in 77 core-hours, which the runs below leave out.", "VASP prints its BRMIX warning once in a charged cell's first, rough run, since that starts from neutral atoms' density. That one is harmless."]}, "run_times": ["r²SCAN relaxation in VASP (64 atoms): 230 s on 32 vCPUs (AMD EPYC).", "r²SCAN relaxation in VASP, 2 runs (64 to 216 atoms): 30 to 604 s each on 16 vCPUs (AMD EPYC).", "r²SCAN force constants in VASP, 3 runs (64 to 216 atoms): 379 to 767 s each on 16 vCPUs (AMD EPYC, Intel Xeon).", "the change in the force constants, and the supercell's stability, 4 runs: 2 s each on 4 vCPUs (AMD EPYC, Intel Xeon).", "the T-matrix, and the Boltzmann equation in phono3py, 3 runs: 253 to 294 s each on 16 vCPUs (AMD EPYC, Intel Xeon).", "the scattering's phase shifts, for any resonances, 3 runs: 90 to 102 s each on 16 vCPUs (Intel Xeon).", "HSE06 relaxation in VASP (64 atoms): 114 s on 16 vCPUs (AMD EPYC).", "HSE06 force constants in VASP (64 atoms): 1,453 s on 16 vCPUs (AMD EPYC).", "PBEsol relaxation in VASP (64 atoms): 44 s on 16 vCPUs (Intel Xeon).", "PBEsol force constants in VASP (64 atoms): 112 s on 16 vCPUs (AMD EPYC)."]}